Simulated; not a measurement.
{"formula": "CrFe2Pt", "space_group": "P4/mmm", "property": "magnetic moments under pressure", "method": {"name": "r²SCAN, from cells of slightly less and more volume with the shape and atoms relaxed, at 0 K", "program": "dft", "known_error": "In our tests of r²SCAN on three strongly magnetic metals, the net moment's fall with pressure was within 12% of the measured one in two of them, but three times too small in YFe₂, and in 29 crystals whose d ln m/d ln V was 1 or more, another meta-GGA found no magnetic order in half, and typically differed by a factor of two in the rest."}, "notes": ["The values leave out spin–orbit coupling.", "The remaining notes are on the crystal's structure and ground state.", "r²SCAN puts the magnetic metals Cr, Fe and Co too low in energy beside many of their compounds, so one that has been made can seem unstable, most of all where that element is among its competing phases.", "r²SCAN can give a metal moments that are too large, or that the real one lacks, and can choose the wrong order."], "structure": {"cell": {"a": 3.711, "c": 3.824}, "sites": [["Cr", "1a", 0, 0, 0], ["Fe", "2e", 0, 0.5, 0.5], ["Pt", "1c", 0.5, 0.5, 0]], "relaxed_in": "r²SCAN", "starting_structure": "a calculated one from the Alexandria database"}, "values": {"log_moment_slope_with_log_volume": 0.76, "hydrostatic_bulk_modulus_GPa": 175}, "ground_state": {"method": "r²SCAN", "program": "dft", "energy_above_hull_meV_per_atom": 28, "magnetic_order": "ferrimagnetic"}, "notes_on_the_results": {"notes": ["With 2% less and more volume (steps of 0.02 in ln V), and the shape and atoms relaxed, in the same magnetic order, the pressure changes by +3.67 and −3.32 GPa, which is a bulk modulus of 175 GPa. Each 1% of volume changes a by 0.31% and c by 0.39%.", "The integral of the spin density's size, which is 2.39 μB per atom, changes by −1.53% when squeezed and by +1.50% when stretched, so d ln m/d ln V is 0.76. The net moment changes by −0.006 and +0.010 μB per formula unit."]}, "run_times": {"this_property": ["r²SCAN relaxation in a fixed cell, 5 runs (4 atoms, 3,888 k-points, spin-polarised, 1 step): 9 to 15 s each on 16 vCPUs, summing to 61 s."]}}